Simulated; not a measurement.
{"series": "Selective deposition: Ru(C₆H₆)(chd) [(benzene)(1,3-cyclohexadiene)ruthenium], after each inhibitor, on two surfaces. The first is bare Ru(0001), and the second is methylated amorphous SiO₂ (a model of SiOCH), with 2.8 Si–CH₃ and 1.4 OH per nm²", "what_changes": "the inhibitor", "about": "These values are gathered from the members' own records, and the series may have further members that aren't given here. A pair of members is compared in the methods that have both. The methods disagree on it if two put it in opposite orders, each by more than any stated margin, and it's otherwise too close to tell if one is within that margin. Signs are counted likewise. A percentage is null where the mean size is within the margin. Agreement between methods doesn't show that they're right.", "quantities": [{"quantity": "the inhibitor's binding energy on the first clean surface less that on the second, in eV, which is negative where the first binds it more strongly", "methods_and_checks": ["Plane-wave PAW DFT, on periodic slabs. Learned potentials quenched any glass and proposed the poses and paths, and r²SCAN+rVV10 refined the lowest, so it gives the structures, bond lengths and charges. The other functionals' energies are single points on those structures, with hybrids only where the slab has a gap. A lower pose or path may exist, and only a few sorts of first reaction were searched. This method's transition states missed our check against measurements: r²SCAN+rVV10 put 18 of 19, mostly of small molecules on silicon and metals, lower against the gas than experiments do, and was off by 0.38 eV on average (76% of their mean size, or 3.7 decades in a rate at 250 °C), and rev-vdW-DF2 by 0.30 eV (59%). A second check judged r²SCAN+rVV10's mean errors by pass marks that we fixed beforehand. Its measurements are mostly of small molecules, and its desorptions mostly of weakly bound ones, near 200 K. The 55 free-energy barriers to desorption from metals were 22% off, mostly too high, which passes, but is no better than guessing one value for all (rev-vdW-DF2 was 30% off, mostly too low, and misses). Without Au and Ag r²SCAN+rVV10's error is 32%, which would miss. The 31 on bare oxides and graphite were 18% off, which passes (rev-vdW-DF2 was 29% off, and misses). The 20 prefactors of desorption were 1.5 decades off, mostly too high, which only just passes, but is no better than guessing one value for all. The 16 free-energy barriers to a first reaction on metals were 26% off, mostly too low, which misses (rev-vdW-DF2 was 26% off, mostly too low, and misses). The 14 free-energy barriers to a layer's decomposition on metals were 51% off, mostly too high, which misses, and is no better than guessing one value for all (rev-vdW-DF2 was 50% off, and misses). The worst was four times too high, in a perfect layer that left its fragments no free site, and 3 more layers gave no value. The 10 chances that a precursor reacts at a collision were 4.2 decades off, too high in 8, which misses, and is no better than guessing one value for all (rev-vdW-DF2 was 4.0 decades off, too high in 8, and misses). About half of those references are our estimates from the dose that saturates a face, whereas the calculation is for its best site. The 12 chances that H₂ or CH₄ reacts at a collision with a metal were 1.6 decades off, too high in 12, which passes (rev-vdW-DF2 was 1.0 decades off, too high in 10, and passes). The 43 full layers' densities were 27% off, which misses. On metals the outcome was right for 42 of 43 molecules that react on heating, and 18 of 27 that leave whole, which misses. Another 5 of its slowest cases hadn't ended. No rate was checked for a precursor of Mo, Ru or Hf, on a native oxide, or for any precursor on a layer. These are calculated steps on ideal slabs, and no forecast of whether or where a film grows, even where the methods agree. A rule that we built on such steps called 22 of 50 published cases of selective deposition rightly (44%), where always saying “no selectivity” gets 25."], "members": [{"member": "AcOH [acetic acid]", "note": "Its binding on SiOCH has these doubts. The search for poses also met a reacted state (AcOH → C₂H₄O₂(CH₃)*, with what it took from the face in brackets) at about -1.0 eV in r²SCAN+rVV10, below the bound molecule and every product on the surface that is given. No path to it is given, so the molecule may be held more firmly than these values and rates suggest.", "r²SCAN+rVV10": -0.26, "rev-vdW-DF2": -0.13, "optB88-vdW": 0.0}, {"member": "BuSH [butanethiol]", "r²SCAN+rVV10": -1.33, "rev-vdW-DF2": -1.02, "optB88-vdW": -0.75}, {"member": "Hacac [acetylacetone (enol)]", "r²SCAN+rVV10": -1.32, "rev-vdW-DF2": -0.88, "optB88-vdW": -0.51}, {"member": "SiMe₂(NMe₂)₂ [bis(dimethylamino)dimethylsilane]", "r²SCAN+rVV10": -1.16, "rev-vdW-DF2": -0.76, "optB88-vdW": -0.56}, {"member": "SiMe₃(NMe₂) [(dimethylamino)trimethylsilane]", "r²SCAN+rVV10": -0.61, "rev-vdW-DF2": -0.31, "optB88-vdW": -0.17}, {"member": "aniline", "r²SCAN+rVV10": -2.55, "rev-vdW-DF2": -2.12, "optB88-vdW": -1.62}], "agreement": {"margin": 0.05, "all methods": {"on_each_member's_sign": {"agree": 5, "disagree": 0, "too_close_to_tell": 1}, "on_each_pair's_order": {"agree": 13, "disagree": 0, "too_close_to_tell": 2}}, "rev-vdW-DF2 against r²SCAN+rVV10": {"on_each_member's_sign": {"agree": 6, "disagree": 0}, "on_each_pair's_order": {"agree": 14, "disagree": 0, "too_close_to_tell": 1}, "mean_difference": 0.335, "mean_absolute_difference_as_percent_of_the_mean_size": 27.8, "mean_absolute_difference_in_changes_between_members_as_percent_of_their_mean_size": 14.7}, "optB88-vdW against r²SCAN+rVV10": {"on_each_member's_sign": {"agree": 5, "disagree": 0, "too_close_to_tell": 1}, "on_each_pair's_order": {"agree": 13, "disagree": 0, "too_close_to_tell": 2}, "mean_difference": 0.603, "mean_absolute_difference_as_percent_of_the_mean_size": 50.1, "mean_absolute_difference_in_changes_between_members_as_percent_of_their_mean_size": 32.5}}}]}